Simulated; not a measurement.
{"formula": "AmMoO4Br", "space_group": "P-1", "property": "Bader charges", "method": {"name": "r²SCAN, with Bader's analysis of the density", "program": "our DFT code", "known_error": "In our tests on over 100 crystals, our DFT code's and VASP's mean charges of an element differed by 0.01 e in the median, and by about 0.3 e at most, in perchlorates, where our DFT code's match a calculation with all the electrons."}, "notes": ["Sites are numbered by element in the order of the structure's list, and are given only where an element's atoms differ by 0.05 e or more.", "A Bader charge is not an oxidation state: in a salt it's usually smaller, and in an alloy it also counts how the atoms share the space.", "Our own script averages the atoms' charges, and gives any maximum of the density on a bond between two like atoms of a non-metal or metalloid to those atoms.", "The values leave out spin–orbit coupling.", "The remaining notes are on the crystal's structure and ground state.", "Nearly all the compounds of Am from which the hull is built are copies of like elements' compounds, so a missing competing phase is likelier than usual.", "A partly filled 5f shell has several states in r²SCAN, and a calculation can end in one that is up to 0.1 eV per atom above the lowest, with another gap and another ranking of the magnetic orders. In our tests against measurement, r²SCAN bound trivalent americium too weakly, by about 0.8 eV for each Am atom, and tetravalent by 0.4. So it can make americium divalent where it really isn't.", "The ground state's moments on americium are the spins alone, without the orbital moments that spin–orbit coupling brings. In trivalent americium, the usual kind, the orbital moment cancels the spin, so americium may really have no moment.", "r²SCAN puts the filled 5f levels of americium too high and the empty ones too low, so the real gap may be much wider than r²SCAN's, as it was by 1.5 to 2 eV in our tests of three dioxides.", "With spin–orbit coupling a gap in r²SCAN is usually too narrow, so it needn't be nearer the real one than the gap without.", "r²SCAN can choose the wrong magnetic order, or give one to a crystal that really has none."], "caution": "The crystal's structure or ground state is in some doubt; see the notes after the results.", "values": {"mean_charges_e": {"Am": 2.18, "Mo": 2.75, "O": -1.07, "Br": -0.67}, "charges_of_unlike_sites_e": {"Am1": 2.24, "Am2": 2.13, "O1": -1.11, "O2": -1.12, "O3": -1.13, "O4": -1.02, "O5": -1.05, "O6": -1.06, "O7": -1.02, "O8": -1.03}, "mean_basin_volumes_Å3": {"Am": 18.0, "Mo": 10.9, "O": 16.2, "Br": 36.2}}, "structure": {"cell": {"a": 6.976, "b": 7.378, "c": 11.153, "alpha": 105.7, "beta": 106.88, "gamma": 93.12}, "sites": [["Am", "2i", 0.1131, 0.3474, 0.2308], ["Am", "2i", 0.1552, 0.1285, 0.729], ["Mo", "2i", 0.2266, 0.8117, 0.1347], ["Mo", "2i", 0.275, 0.5992, 0.6285], ["O", "2i", 0.1037, 0.0155, 0.1759], ["O", "2i", 0.1167, 0.6544, 0.203], ["O", "2i", 0.1583, 0.7966, 0.6988], ["O", "2i", 0.1681, 0.725, 0.9643], ["O", "2i", 0.1755, 0.5172, 0.4564], ["O", "2i", 0.2163, 0.4263, 0.7004], ["O", "2i", 0.4631, 0.3429, 0.3288], ["O", "2i", 0.4894, 0.8635, 0.2078], ["Br", "2i", 0.242, 0.0323, 0.4786], ["Br", "2i", 0.3145, 0.293, 0.0219]], "relaxed_in": "r²SCAN", "starting_structure": "a guess, made by putting other elements into another crystal's structure, with its cell estimated from like compounds, by learned potentials and a fit to DFT's volumes"}, "ground_state": {"method": "r²SCAN", "program": "our DFT code", "energy_above_hull_meV_per_atom": 0, "magnetic_order": "antiferromagnetic"}, "notes_on_the_results": {"notes": ["The remaining notes are on the crystal's structure and ground state.", "The ground state's band edges weren't searched for again with spin–orbit coupling, so its gap with that may be too wide."]}, "run_times": {"this_property": ["Our DFT code, r²SCAN single point with Bader charges (56 atoms, 48 k-points, spin-polarised): 7.3 min on 16 vCPUs (Intel Xeon)."]}}